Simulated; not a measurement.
{"formula": "Zr2CP", "space_group": "P6_3/mmc", "property": "relaxed structure and formation energy", "method": {"name": "r²SCAN", "program": "dft", "known_error": "On compounds other than oxides and halides in our tests, it missed measured formation enthalpies by 0.06 eV per atom and volumes by 1.6% on average. Its competing phases and elements may have used any of our builds. Put on one zero, their energies agreed within 0.13 meV per atom in nine of ten, but about one magnetic run in fifty ended in another state."}, "notes": ["A learned potential took the relaxation's first steps, and DFT finished it. No distortion of lower symmetry was looked for, except any that an order of spins or orbitals brings, so the crystal may be unstable against one.", "The hull is built from a list of measured and predicted phases of these elements, in the same method. Most of those were relaxed by a learned potential and then loosely by DFT, which in a few left the potential's cell as it was.", "In our tests the cohesive energies of 22 transition metals missed by 0.4 eV per atom on average, and a compound carries its elements' errors in proportion.", "The states at the Fermi level are averaged over about 0.1 eV.", "The formation energy is relative to ω-Zr (lower in r²SCAN than its usual form), graphite and black P (measured enthalpies usually start from red P or else from white P, which lies higher).", "Our list of phases has no other structure of this formula, so none was compared."], "values": {"formation_energy_eV_per_atom": -1.241, "energy_above_hull_meV_per_atom": 38, "cohesive_energy_eV_per_atom": 6.84, "band_gap_eV": 0.0, "states_at_fermi_level_per_eV_per_atom": 0.42, "unenhanced_sommerfeld_coefficient_mJ_per_K2_per_mol_of_atoms": 0.99, "density_g_per_cm3": 5.91, "volume_Å3_per_atom": 15.84, "magnetic_order": "none", "dimensions_of_bonding": 3, "is_polar": false, "nearest_neighbours_Å": {"Zr–C": 2.37, "Zr–P": 2.67}, "neighbours": {"Zr": "3 C at 2.37 Å, 3 P at 2.67 Å and 10 Zr (3 at 3.24, 6 at 3.47 and 1 at 3.53 Å) [ZrC₃P₃ octahedron, angles 81 to 94°]", "C": "6 Zr at 2.37 Å", "P": "6 Zr at 2.67 Å"}, "lowest_mixture_of_other_formulas": [{"formula": "ZrC", "space_group": "Fm-3m", "share_of_atoms": 0.5, "formation_energy_eV_per_atom": -1.003, "structure_is_from": "the Materials Project"}, {"formula": "ZrP", "space_group": "P6_3/mmc", "share_of_atoms": 0.5, "formation_energy_eV_per_atom": -1.557, "structure_is_from": "the Materials Project"}], "energy_above_that_mixture_meV_per_atom": 38}, "structure": {"cell": {"a": 3.467, "c": 12.172}, "sites": [["Zr", "4f", "1/3", "2/3", 0.6049], ["C", "2a", 0, 0, 0], ["P", "2c", "1/3", "2/3", 0.25]], "relaxed_in": "r²SCAN", "before_relaxation": {"source": "a calculated one from the Alexandria database", "space_group": "P6_3/mmc", "cell": {"a": 3.462, "c": 12.272}, "sites": [["Zr", "4f", "1/3", "2/3", 0.6045], ["C", "2a", 0, 0, 0], ["P", "2c", "1/3", "2/3", 0.25]]}}, "notes_on_the_results": {"notes": ["Through its 3 C and 3 P, Zr shares a face with 1 Zr, edges with 9 Zr, and corners with 9 Zr (Zr–C/P–Zr 136 to 180°).", "No lower state came from starting with parallel spins."]}, "run_times": {"relaxation_and_ground_state": ["The learned potential PET-MAD, first guess at the structure, which DFT may not use (8 atoms): 18 s on 4 vCPUs (AMD EPYC).", "r²SCAN single point, 5 runs (8 atoms): from 5 s (300 k-points, light settings) to 10 s (784 k-points) on 4 vCPUs (AMD EPYC), summing to 39 s.", "r²SCAN relaxation (8 atoms, 363 k-points, 6 steps): 8 s on 4 vCPUs (AMD EPYC).", "r²SCAN single point with band energies (8 atoms, 484 k-points, bands at 180 k-points): 13 s on 4 vCPUs (AMD EPYC).", "Together these used 5.2 vCPU-minutes."]}}